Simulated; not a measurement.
{"formula": "Mg2GeSiN4", "space_group": "Pmn2_1", "property": "point defect", "of": {"defect": "P on Si's site"}, "method": {"name": "r²SCAN supercell at one k-point, searched from several starting structures in PBEsol, relaxed in VASP, given its energies by single points in our DFT code, corrected for its size, and set against HSE06's band edges", "program": "VASP 6.6.1 for the supercells' structures, with our DFT code for their energies, our DFT code for the band edges and the permittivity, and pydefect 0.10.1 for the correction", "known_error": "Twenty donors' levels were 0.15 eV from measured ones on average, but the seven deeper than 0.1 eV were 0.4 off and the worst 1.4; formation energies were 0.5 eV off for Schottky and Frenkel pairs, nearly all in halides, and a like calculation of neutral oxygen vacancies was 0.8 eV off. All those tests but the oxygen vacancies' had VASP's energies for the supercells, and not our DFT code's. The cells weren't relaxed again in our DFT code, which would usually change the energies only slightly."}, "notes": ["Charges from +1 to −1 were calculated, in a supercell of 64 atoms whose images lie 9.8 Å apart. There, at one mean-value k-point, away from Γ, VASP relaxed ten defect structures with PBEsol, and then, with r²SCAN, the best at each charge that the defect held. A relaxation stops, often at its first step in the second functional, once it is predicted to gain under 4 meV more in the first or 8 meV in the second, and that gain is counted. One that runs out of steps may have up to 50 meV left. The size correction (after Kumagai and Oba) uses a static permittivity of 7.2 to 9.1 by axis.", "The remaining notes are on the crystal's structure and ground state.", "The gap in r²SCAN is typically 20 to 30% too narrow, by our tests."], "caution": "Some of these results are doubtful; see the notes after them.", "values": {"host_band_gap_eV": 3.97, "stable_charges": null, "transition_levels": [{"charges": "+1/0", "above_valence_band_eV": null, "below_conduction_band_eV": null}, {"charges": "0/-1", "above_valence_band_eV": null, "below_conduction_band_eV": null}], "formation_energy_with_fermi_level_at_valence_band_top_eV": {"+1": -1.37, "0": null, "-1": 5.57}, "formation_energy_with_fermi_level_in_mid_gap_eV": 0.61, "growth_for_these_energies": {"favours_the_defect": "most", "chemical_potentials_from_elements_at_0_K_eV": {"P": -1.91, "Si": -2.54}, "in_equilibrium_with": ["the phases into which the crystal would decompose, in its place", "elemental Ge", "N₂ gas at 1000 K and 1 bar", "solid MgGeN₂ from the Materials Project", "solid MgSiN₂ from the Materials Project", "solid Mg₂PN₃ from the Materials Project"]}, "unpaired_electrons": {"+1": 0, "0": 1, "-1": 0}}, "structure": {"cell": {"a": 6.137, "b": 5.701, "c": 5.083}, "sites": [["Mg", "4b", 0.2497, 0.1688, 0], ["Ge", "2a", 0, 0.3494, 0.4904], ["Si", "2a", 0, 0.657, 0.99], ["N", "2a", 0, 0.377, 0.1261], ["N", "2a", 0, 0.6393, 0.6487], ["N", "4b", 0.2395, 0.8121, 0.0858]], "relaxed_in": "r²SCAN", "starting_structure": "a calculated one from the Alexandria database"}, "ground_state": {"method": "r²SCAN", "program": "our DFT code", "energy_above_hull_meV_per_atom": 55, "magnetic_order": "none"}, "notes_on_the_results": {"notes": ["Aligned by the mean electrostatic potential, HSE06's valence-band top lies 0.70 eV below r²SCAN's, and its conduction-band bottom 0.18 eV above r²SCAN's, whose gap is 3.09 eV with the supercell's settings. Unless it is said below, a deep level stays put while those edges move, so its depth changes by that edge's shift.", "The formation energies and levels are from single points in our DFT code with r²SCAN, at the same k-point, on the structures that VASP relaxed: the perfect cell's and the defect's at charges of +1, 0 and −1, and also as the trapped electron distorts it. The elements' energies are our DFT code's too, as the chemical potentials are. The structures, the spins, the orbitals that decide which states count and the relaxation that follows a capture are VASP's. So are r²SCAN's own gap and band edges above.", "The charges' crossing (+1/−1) lies 3.47 eV above the valence-band top.", "At a charge of +1, it has 4 N at 1.66 to 1.69 Å, where Si had 4 N at 1.74 to 1.78 Å. At a charge of −1, it has 4 N at 1.57 to 1.69 Å, where Si had 4 N at 1.74 to 1.78 Å, and lies 0.3 Å off the site, and one N atom has moved 1.1 Å off its site. At a charge of 0 the defect has the localised electron. 34% of its orbital is on one Ge, with 35% in all on two N nearby. The Ge's 4 bonds to N, of 1.84 to 1.98 Å, lengthen by between 0.06 and 0.27 Å.", "These energies put the crystal 55 meV per atom above its competing phases of other formulas, so it is taken as level with them, which narrows the chemical potentials' range or fixes them.", "The following capture's numbers are only for information, and aren't settled, since the energy of one of its two charges isn't. At a charge of 0 the defect can capture a hole from the valence-band top, which frees 3.29 eV. The atoms then move, by 2.5 amu^½ Å in mass-weighted distance, and give 1.34 eV to phonons, so the emission peaks at 1.95 eV. Of that relaxation, 0.21 eV is the correction for the cell's size, mostly for the ions' polarisation beyond it. The motion and its forces are only those within the cell. By the forces that set off that motion, the phonons' mean energy is 68 meV, and so the Huang–Rhys factor is 20. That makes the band 0.71 eV wide at half its height in the cold, and 0.76 eV at 300 K. The two states' parabolas cross 0.71 eV up, which is the classical barrier to capture without light. Any error in HSE06's gap passes into these energies.", "At a charge of 0 the electron is loosely trapped. In our tests such ones came out up to 1.1 eV deeper than in HSE06, so that charge's energy and levels aren't settled.", "These numbers aren't settled, and are only for information. The charges that came out stable are +1, 0 and −1. With the Fermi level at the valence-band top, the formation energy came out at 1.92 eV at a charge of 0. A localised carrier's energy is from an orbital of the distorted cell without it, and moves with its band edge from r²SCAN to HSE06. Counted from the valence-band top, the runs put the level (+1/0) at 3.29 eV and the level (0/−1) at 3.65 eV.", "N₂ is taken as no richer than at 1000 K and 1 bar, and all else is at 0 K. With the Fermi level less than 1.37 eV above the valence-band top its energy is below zero, so it would form until it had pushed the Fermi level back. No growth is in equilibrium with so unstable a crystal. Its own atoms' chemical potentials are on average 0.05 eV higher than those that are used, and one element's may be many times that, which would shift the formation energies, but not the levels.", "Only the nearest neighbours are listed, so longer bonds may be left out. HSE06 often makes so wide a gap too narrow, by a few tenths of an eV or, in the widest, by over 2 eV, so levels may lie further from one edge or both than is given, and one just inside the true gap may be missed. The edges' error also passes into the formation energies of charged states, and of those with a shallow or localised carrier."]}, "run_times": {"this_property": ["Our DFT code, r²SCAN single point, 6 runs: from 10 s (16 atoms, 54 k-points) to 51 s (64 atoms, 1 k-point, spin-polarised) on 4 vCPUs (Intel Xeon), summing to 2.8 min.", "Our DFT code, HSE06 single point (16 atoms, 36 k-points): 36 s on 16 vCPUs (Intel Xeon).", "Our DFT code, r²SCAN single point with band energies, 2 runs (16 atoms, 108 k-points): 10 s (bands at 4 k-points) and 20 s (bands at 14 k-points) on 4 vCPUs.", "Our DFT code, r²SCAN DFPT Γ-point phonons, permittivity and Born charges with their ground state (16 atoms, 54 k-points, further k-points of its own for the field's response): 78 s on 4 vCPUs (AMD EPYC 9R45).", "pydefect, finite-size charge corrections, 15 runs: 2 to 4 s each on 4 vCPUs (AMD EPYC), summing to 36 s.", "Its runs, timed or not, include those on the perfect crystal, and any on an element, but not those behind its hull of competing phases."]}}